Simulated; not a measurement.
{"formula": "NdScO3", "space_group": "Pnma", "property": "the electronic and static permittivities, Born charges and optical vibrations at Γ", "method": {"name": "the dielectric response, starting from the crystal as relaxed in r²SCAN0", "program": "our DFT code", "run_in": "r²SCAN0", "by_quantity": ["birefringence: r²SCAN0, of the electrons alone, at long wavelengths; in size", "refractive index: r²SCAN0, of the electrons alone, at long wavelengths"], "in_general": "Perturbation theory gives the electronic permittivity and, except in most magnets, the Born charges. Where it can't take the ground state's functional, another stands in. Harmonic vibrations give the ions' part. Against measurements, r²SCAN's electronic permittivity was typically 5% off (HSE06's 2%), at worst 31% high or 66% low, and the top frequency 3%. Across 120 crystals, r²SCAN's static permittivity was typically 4% off below 20, and 21% above. Our DFT code gives the electrons' response and force constants. A repeat uses VASP. Our own scripts take slopes where runs give only forces or Berry phases, impose symmetry and sum rules, find the modes, and apply Gonze and Lee's formulas.", "caveats": ["Our DFT code calculated the response to a field and the vibrations at Γ by perturbation theory in r²SCAN0, for the relaxed crystal. The force constants come from a coarser k-mesh than usual, and are corrected by the change that r²SCAN shows between the two. The field's k-mesh was a little too coarse. So the response is corrected by two thirds of the change that r²SCAN shows from that mesh to a converged one, since HSE06's electronic permittivity changed by about that share in our tests.", "Our PAW files hold the 4f electrons of Nd in the core, as those of a trivalent ion, so its 4f moments and levels are left out unless a method treats that shell by name."]}, "structure": {"cell": {"a": 5.774, "b": 7.984, "c": 5.559}, "sites": [["Nd", "4c", 0.0558, 0.25, 0.4847], ["Sc", "4a", 0, 0, 0], ["O", "4c", 0.4602, 0.25, 0.6073], ["O", "8d", 0.2004, 0.5568, 0.6992]], "relaxed_in": "r²SCAN0", "starting_structure": "a measured one from the Crystallography Open Database"}, "values": {"electronic_permittivity": 4.05, "static_permittivity": 21.4, "refractive_index": 2.013, "birefringence": 0.044, "lowest_optical_vibration_at_Γ_in_cm⁻¹": 94, "highest_vibration_at_Γ_without_the_longitudinal_shift_in_cm⁻¹": 693, "highest_vibration_at_Γ_with_the_longitudinal_shift_in_cm⁻¹": 693}, "notes_on_the_results": {"notes": ["Our DFT code calculated the response to a field and the vibrations at Γ by perturbation theory in r²SCAN0, for the relaxed crystal. The force constants come from a coarser k-mesh than usual, and are corrected by the change that r²SCAN shows between the two. The field's k-mesh was a little too coarse. So the response is corrected by two thirds of the change that r²SCAN shows from that mesh to a converged one, since HSE06's electronic permittivity changed by about that share in our tests. Uncorrected, its mean is 4.03.", "Electronic permittivity ε∞, with the ions held: 4.09 along a, 3.95 along b and 4.12 along c, with a mean of 4.05. Well below the gap and above the vibrations, the mean gives a refractive index of 2.013, and the birefringence is 0.044.", "Born charges in e, as means over directions: Nd +3.93, Sc +3.86, O1 −2.61 (principal values −3.03, −2.82 and −1.99), O2 −2.59 (principal values −3.16, −2.43 and −2.16).", "Static permittivity, with the ions free and the cell held: 19.4 along a, 22.1 along b and 22.5 along c, with a mean of 21.4. Of the 17.3 that the ions add to the mean, 3.42 comes from the vibration at 151 cm⁻¹ (kinetic energy 64% O, 22% Nd and 13% Sc), 3.25 from that at 176 cm⁻¹ (54% O, 30% Nd and 16% Sc) and 1.87 from that at 203 cm⁻¹ (39% O, 36% Nd and 25% Sc). The lowest vibration that adds 0.1 or more is at 110 cm⁻¹ (82% Nd and 13% Sc), and adds 0.21. The polar vibrations' mean frequency, weighted by what each adds and taken over inverse squares, is 208 cm⁻¹.", "Optical vibrations at Γ, without the longitudinal shift, run from 94 to 693 cm⁻¹, and number 57. The lowest one's kinetic energy is 83% Nd and 12% O, and the highest one's 100% O. With the field that a long polar wave brings, the polar vibrations reach 690 cm⁻¹ at most, so the highest frequency is still the 693 of one that isn't polar."]}, "run_times": {"this_calculation": ["Our DFT code, r²SCAN0 DFPT Γ-point phonons with their ground state (20 atoms, 3×3×3 k-mesh): 19 min on 16 vCPUs (AMD EPYC).", "Our DFT code, r²SCAN DFPT Γ-point phonons with their ground state, 2 runs (20 atoms): 89 s (3×3×3 k-mesh) and 3.3 min (36 k-points) on 16 vCPUs.", "Our DFT code, r²SCAN0 single point (20 atoms, 12 k-points): 36 s on 16 vCPUs (Intel Xeon).", "Our DFT code, r²SCAN0 DFPT permittivity and Born charges with their ground state (20 atoms, 12 k-points): 3.1 min on 16 vCPUs (AMD EPYC).", "Our DFT code, r²SCAN DFPT permittivity and Born charges with their ground state (20 atoms, 12 k-points): 1.9 min on 4 vCPUs (Intel Xeon).", "Our DFT code, r²SCAN DFPT permittivity and Born charges with their ground state (20 atoms, 36 k-points, 144-point k-mesh for the field's response in a reduced basis): 2.1 min on 16 vCPUs (Intel Xeon).", "Together these used 8.0 vCPU-hours."]}}